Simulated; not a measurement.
{"formula": "CsCuIF", "space_group": "P3m1", "property": "relaxed structure and formation energy", "method": {"name": "r²SCAN+rVV10", "program": "dft"}, "notes": ["A learned potential took the relaxation's first steps, and DFT finished it. No distortion of lower symmetry was looked for, except any that an order of spins or orbitals brings, so the crystal may be unstable against one.", "The values with spin–orbit coupling rest on a further run, with no atom moved. All the others leave it out.", "The hull is built from a list of measured and predicted phases of these elements, in the same method. Most of those were relaxed by a learned potential and then loosely by DFT, which in a few left the potential's cell as it was.", "In our tests the cohesive energies of 22 transition metals missed by 0.4 eV per atom on average, and a compound carries its elements' errors in proportion.", "The formation energy is relative to bcc Cs, fcc Cu, solid I₂ and F₂ molecules.", "Our list of phases has no other structure of this formula, so none was compared.", "r²SCAN binds monovalent Cu in halides too weakly against divalent Cu and the metal, by 0.3 to 0.5 eV for each Cu atom in our tests against measurement. So it makes the real CuCl, CuBr and CuI unstable, and halides with less Cu too stable.", "r²SCAN+rVV10 puts Cu's and Ag's filled d levels too high, so such a compound's gap is typically 1 to 2 eV too narrow, and can close."], "values": {"formation_energy_eV_per_atom": -1.534, "energy_above_hull_meV_per_atom": 103, "cohesive_energy_eV_per_atom": 3.35, "band_gap_eV": 1.83, "gap_is_direct": true, "least_direct_gap_eV": 1.83, "density_g_per_cm3": 5.02, "volume_Å3_per_atom": 28.3, "magnetic_order": "none", "formation_energy_with_spin_orbit_eV_per_atom": -1.527, "band_gap_with_spin_orbit_eV": 1.76, "least_direct_gap_with_spin_orbit_eV": 1.76, "dimensions_of_bonding": 3, "is_polar": true, "nearest_neighbours_Å": {"Cu–F": 1.99, "Cu–I": 2.63, "Cs–F": 2.76}, "neighbours": {"Cs": "3 F at 2.76 Å, 3 I at 3.95 Å and 3 Cu at 3.96 Å [CsF₃I₃ octahedron, angles 68 to 107°; 3 more I at 4.45 Å]", "Cu": "1 F at 1.99 Å and 3 I at 2.63 Å [CuFI₃ tetrahedron, angles 103 to 115°]", "I": "3 Cu at 2.63 Å and 3 Cs at 3.95 Å", "F": "1 Cu at 1.99 Å and 3 Cs at 2.76 Å"}, "lowest_mixture_of_other_formulas": [{"formula": "Cs2CuF4", "space_group": "Cmce", "share_of_atoms": 0.438, "formation_energy_eV_per_atom": -2.597, "structure_is_by_analogy": true}, {"formula": "Cs3Cu2I5", "space_group": "Pnma", "share_of_atoms": 0.417, "formation_energy_eV_per_atom": -1.163, "structure_is_from": "the Materials Project"}, {"formula": "Cu4I5", "space_group": "I-4", "share_of_atoms": 0.075, "formation_energy_eV_per_atom": -0.215, "structure_is_from": "OQMD"}, {"formula": "Cu", "share_of_atoms": 0.071}], "energy_above_that_mixture_meV_per_atom": 103}, "structure": {"cell": {"a": 4.435, "c": 6.644}, "sites": [["Cs", "1a", 0, 0, 0], ["Cu", "1b", "1/3", "2/3", 0.455], ["I", "1c", "2/3", "1/3", 0.5473], ["F", "1b", "1/3", "2/3", 0.1548]], "relaxed_in": "r²SCAN+rVV10", "before_relaxation": {"source": "a calculated one from the Alexandria database", "space_group": "P3m1", "cell": {"a": 4.474, "c": 6.946}, "sites": [["Cs", "1a", 0, 0, 0], ["Cu", "1b", "1/3", "2/3", 0.4533], ["I", "1c", "2/3", "1/3", 0.5485], ["F", "1b", "1/3", "2/3", 0.1577]]}}, "notes_on_the_results": {"notes": ["Through its 3 I and 1 F, Cu shares corners with 6 Cu (Cu–I–Cu 115°). That count leaves out Cs.", "No moments survive from a start with parallel spins.", "The band gap is direct, at Γ."], "on_the_method": {"known_error": "On compounds with a large volume per atom in our tests, it missed measured formation enthalpies by 0.06 eV per atom and volumes by 1.7% on average. Its competing phases and elements may have used any of our builds. Put on one zero, their energies agreed within 0.13 meV per atom in nine of ten, but about one magnetic run in fifty ended in another state."}}, "run_times": {"relaxation_and_ground_state": ["The learned potential PET-MAD, first guess at the structure, which DFT may not use (4 atoms): 14 s on 4 vCPUs (AMD EPYC).", "r²SCAN+rVV10 single point, 3 runs (4 atoms): from 3 s (75 k-points) to 15 s (450 k-points) on 4 vCPUs (Intel Xeon), summing to 28 s.", "r²SCAN+rVV10 relaxation (4 atoms, 100 k-points, 5 steps): 9 s on 4 vCPUs (Intel Xeon).", "r²SCAN+rVV10 single point with band energies, 2 runs (4 atoms, 100 k-points): 6 s (bands at 3 k-points) and 12 s (bands at 69 k-points) on 4 vCPUs (Intel Xeon).", "r²SCAN+rVV10+SOC single point with band energies (4 atoms, 75 k-points, bands at 6 k-points): 6 s on 4 vCPUs (Intel Xeon).", "Together these used 5.0 vCPU-minutes."]}}